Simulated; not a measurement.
{"formula": "PaRu3", "space_group": "Pm-3m", "property": "relaxed structure and formation energy", "method": {"name": "r²SCAN", "program": "dft", "known_error": "On compounds of Pa to Cm in our tests, with or without rVV10, it missed over 50 measured formation enthalpies by 0.07 to 0.08 eV per atom and 147 volumes by 2.2% on average. Its competing phases and elements may have used any of our builds. Put on one zero, their energies agreed within 0.13 meV per atom in nine of ten, but about one magnetic run in fifty ended in another state."}, "notes": ["A learned potential took the relaxation's first steps, and DFT finished it. No distortion of lower symmetry was looked for, except any that an order of spins or orbitals brings, so the crystal may be unstable against one.", "The values with spin–orbit coupling rest on a further run, with no atom moved. All the others leave it out. With Pa to Cm we haven't tested the coupling's effect on the formation energy against measurement, and it can differ much between functionals and between programs.", "The hull is built from a list of measured and predicted phases of these elements, in the same method. Most of those were relaxed by a learned potential and then loosely by DFT, which in a few left the potential's cell as it was.", "In our tests the cohesive energies of 22 transition metals missed by 0.4 eV per atom on average, and a compound carries its elements' errors in proportion.", "In our tests the cohesive energies of Th to Cm missed by up to 1 eV per atom.", "The states at the Fermi level are averaged over about 0.1 eV.", "Few compounds of Pa have been made, so a missing competing phase is likelier than usual.", "Protactinium has no stable isotope, so this crystal is radioactive.", "DFT can miss strong correlation in the 5f bands of protactinium, so the real states at the Fermi level may be quite different."], "caution": "Some of these results are doubtful; see the notes after them.", "structure": {"cell": {"a": 4.015}, "sites": [["Pa", "1a", 0, 0, 0], ["Ru", "3c", 0, 0.5, 0.5]], "relaxed_in": "r²SCAN", "before_relaxation": {"source": "a calculated one from the Alexandria database", "space_group": "Pm-3m", "cell": {"a": 4.042}, "sites": [["Pa", "1a", 0, 0, 0], ["Ru", "3c", 0, 0.5, 0.5]]}}, "values": {"formation_energy_eV_per_atom": -0.369, "energy_above_hull_meV_per_atom": 0, "cohesive_energy_eV_per_atom": 6.69, "band_gap_eV": 0.0, "states_at_fermi_level_per_eV_per_atom": 1.01, "unenhanced_sommerfeld_coefficient_mJ_per_K2_per_mol_of_atoms": 2.37, "density_g_per_cm3": 13.71, "volume_Å3_per_atom": 16.18, "magnetic_order": "none", "formation_energy_with_spin_orbit_eV_per_atom": -0.399, "band_gap_with_spin_orbit_eV": 0.0, "states_at_fermi_level_with_spin_orbit_per_eV_per_atom": 1.03, "dimensions_of_bonding": 3, "is_polar": false, "nearest_neighbours_Å": {"Pa–Ru": 2.84}, "neighbours": {"Pa": "12 Ru at 2.84 Å [cuboctahedron]", "Ru": "4 Pa at 2.84 Å and 8 Ru at 2.84 Å [cuboctahedron]"}, "lowest_mixture_of_other_formulas": [{"formula": "PaRu2", "space_group": "I4/mmm", "share_of_atoms": 0.75, "formation_energy_eV_per_atom": -0.479, "structure_is_by_analogy": true}, {"formula": "Ru", "share_of_atoms": 0.25}], "energy_above_that_mixture_meV_per_atom": -10}, "notes_on_the_results": {"notes": ["The formation energy is relative to tetragonal Pa and hcp Ru.", "Learned potentials relaxed some other structures of this formula and put them higher, and DFT didn't calculate them, so one may still be lower. The nearest is in space group P6_3/mmc, and is estimated to lie about 40 meV per atom higher.", "The relaxed crystal is itself among the listed phases, one built by analogy.", "No lower state came from starting with parallel or opposed spins. The first, coarse run had moments, which died in the relaxation."]}, "run_times": {"relaxation_and_ground_state": ["The learned potential PET-MAD, first guess at the structure, which DFT may not use (4 atoms): 13 s on 4 vCPUs (AMD EPYC).", "r²SCAN single point, 10 runs: from 3 s (4 atoms, 432 k-points, light settings) to 23 s (8 atoms, 216 k-points, spin-polarised, light settings) on 4 vCPUs, summing to 96 s.", "r²SCAN relaxation, 3 runs (4 atoms, 4 steps): from 9 s (9×9×9 k-mesh, spin-polarised) to 18 s (3,456 k-points) on 4 vCPUs (Intel Xeon), summing to 40 s.", "r²SCAN single point with band energies (4 atoms, 686 k-points, bands at 140 k-points): 10 s on 4 vCPUs (Intel Xeon).", "r²SCAN single point with density of states (4 atoms, 2,000 k-points): 6 s on 4 vCPUs (AMD EPYC).", "r²SCAN+SOC single point with density of states (4 atoms, 2,000 k-points): 9 s on 16 vCPUs (Intel Xeon).", "Together these used 13 vCPU-minutes."]}}